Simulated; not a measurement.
{"formula": "K2Cd2Te2Se", "space_group": "C2/m", "property": "phonon spectrum", "method": {"name": "harmonic phonons by finite displacements in r²SCAN+rVV10", "program": "Our DFT code for the forces and phonopy 4.13 for the interpolation, with our own scripts for the force constants and sums", "known_error": "In our tests of r²SCAN, 11 of 136 crystals with a measured structure had an imaginary mode, and in 7 crystals whose lowest mode was at 20i to 73i cm⁻¹, VASP's lay within 9 cm⁻¹ of it."}, "notes": ["The force constants are from frozen waves at 6 distinct wavevectors, on a superlattice that is at least 9 Å across.", "The LO–TO splitting is from Born charges and ε∞ found by perturbation theory in our DFT code with r²SCAN.", "The optical frequencies at Γ are without the shift of the longitudinal modes.", "The zone's boundary is listed only where a wave doubles the cell.", "The dispersion's lines are in the reciprocal axes of the conventional cell, and run from Γ up to the wave that doubles the primitive cell. A point with * is interpolated, which is least sure for the lowest branches, and can make a real mode imaginary. At ζ = 0 the longitudinal modes have their shift for that direction. On a superlattice under 10 Å across, a low mode with * can be off by half or more, as one was in our test of HfVGe.", "A negative frequency is an imaginary one.", "Wavevectors q are in the reciprocal axes of the conventional cell.", "The values leave out spin–orbit coupling.", "The remaining notes are on the crystal's structure and ground state.", "The gap in r²SCAN+rVV10 is typically 20 to 30% too narrow, by our tests.", "With spin–orbit coupling a gap in r²SCAN+rVV10 is usually too narrow, so it needn't be nearer the real one than the gap without."], "caution": "Some of these results are doubtful; see the notes after them.", "structure": {"cell": {"a": 14.835, "b": 4.559, "c": 8.277, "beta": 121.91}, "sites": [["K", "4i", 0.4388, 0, 0.6846], ["Cd", "4i", 0.194, 0, 0.0798], ["Te", "4i", 0.1823, 0, 0.7143], ["Se", "2a", 0, 0, 0]], "relaxed_in": "r²SCAN+rVV10", "starting_structure": "a calculated one from the Alexandria database"}, "values": {"has_imaginary_modes": true, "most_imaginary_frequency_cm-1": -23, "most_imaginary_at": "q = (0, 0, 1/2)", "highest_frequency_cm-1": 240, "optical_frequencies_at_gamma_cm-1": [25, 39, 46, 46, 57, 58, 83, 92, 101, 107, 118, 126, 133, 133, 133, 141, 152, 217], "highest_longitudinal_frequency_at_gamma_cm-1": 240, "frequencies_at_zone_boundary_cm-1": {"q = (0, 0, 1/2)": [-23, -3, 24, 35, 37, 47, 50, 54, 56, 85, 92, 101, 107, 113, 127, 134, 135, 141, 150, 161, 218], "q = (1, 0, 1/2)": [3, 22, 26, 29, 41, 47, 55, 56, 63, 68, 95, 107, 117, 119, 126, 128, 132, 139, 146, 154, 235], "q = (1, 0, 0)": [15, 26, 31, 33, 35, 44, 49, 58, 63, 70, 96, 104, 114, 120, 121, 127, 137, 142, 144, 156, 234], "q = (1/2, 1/2, 0)": [29, 35, 36, 40, 46, 53, 61, 61, 68, 88, 88, 102, 116, 127, 131, 132, 142, 142, 148, 154, 216], "q = (1/2, 1/2, 1/2)": [29, 32, 37, 43, 46, 49, 59, 62, 69, 88, 89, 100, 119, 127, 128, 137, 139, 145, 146, 151, 216]}, "dispersion_cm-1": {"(ζ, 0, 0)": {"ζ = 0": [0, 0, 0, 25, 46, 46, 48, 58, 66, 92, 92, 101, 107, 118, 126, 133, 133, 136, 143, 152, 238], "ζ = 1/4*": [9, 9, 19, 24, 45, 46, 47, 56, 65, 86, 96, 102, 106, 119, 125, 133, 134, 136, 143, 153, 238], "ζ = 1/2*": [16, 19, 21, 33, 42, 46, 46, 52, 64, 80, 98, 105, 106, 119, 124, 132, 135, 137, 144, 155, 236], "ζ = 3/4*": [16, 24, 27, 35, 38, 45, 50, 53, 63, 73, 97, 104, 111, 120, 122, 129, 136, 140, 145, 156, 235], "ζ = 1": [15, 26, 31, 33, 35, 44, 49, 58, 63, 70, 96, 104, 114, 120, 121, 127, 137, 142, 144, 156, 234]}, "(0, ζ, 0)": {"ζ = 0": [0, 0, 0, 25, 39, 46, 46, 57, 58, 83, 92, 101, 107, 126, 129, 133, 133, 141, 152, 163, 217], "ζ = 1/4*": [19, 32, 32, 40, 46, 48, 54, 56, 66, 83, 93, 100, 115, 116, 123, 136, 140, 145, 146, 160, 216], "ζ = 1/2*": [30, 34, 39, 44, 47, 49, 52, 65, 68, 86, 89, 106, 112, 126, 133, 136, 139, 143, 148, 153, 216], "ζ = 3/4*": [20, 34, 40, 40, 44, 51, 57, 58, 61, 74, 92, 101, 114, 128, 130, 134, 138, 139, 147, 150, 225], "ζ = 1": [15, 26, 31, 33, 35, 44, 49, 58, 63, 70, 96, 104, 114, 120, 121, 127, 137, 142, 144, 156, 234]}, "(0, 0, ζ)": {"ζ = 0": [0, 0, 0, 25, 39, 46, 46, 57, 58, 85, 92, 101, 107, 118, 126, 133, 133, 139, 152, 164, 218], "ζ = 1/8*": [7, 11, 16, 21, 37, 47, 48, 53, 58, 85, 93, 102, 106, 119, 125, 132, 134, 140, 153, 163, 218], "ζ = 1/4*": [-9, 12, 24, 24, 37, 45, 49, 50, 57, 85, 93, 104, 106, 117, 125, 130, 135, 141, 154, 161, 218], "ζ = 3/8*": [-20, 11, 23, 33, 36, 48, 50, 51, 56, 85, 92, 103, 106, 115, 126, 132, 135, 141, 152, 161, 218], "ζ = 1/2": [-23, -3, 24, 35, 37, 47, 50, 54, 56, 85, 92, 101, 107, 113, 127, 134, 135, 141, 150, 161, 218]}}, "density_of_states": {"bin_width_cm-1": 20, "percent_of_modes": [2, 15, 20, 7, 9, 9, 18, 14, 0, 0, 3, 2], "percent_imaginary": 0.3}, "mean_frequency_cm-1": null, "zero_point_energy_meV_per_atom": null, "vibrational_entropy_J_per_K_mol_atoms": null, "isochoric_heat_capacity_J_per_K_mol_atoms": null}, "ground_state": {"method": "r²SCAN+rVV10", "program": "our DFT code", "energy_above_hull_meV_per_atom": 19, "magnetic_order": "none"}, "notes_on_the_results": {"notes": ["There are imaginary modes at 1 of the 6 wavevectors that were calculated. The lowest calculated mode is 23i cm⁻¹ at q = (0, 0, 1/2). It has 30% of its kinetic energy on Cd, 28% on Te, 28% on Se and 15% on K, and moves the atoms mostly along b. Se moves furthest. So the crystal would probably distort at 0 K, unless zero-point motion prevents it. Heat can make such a structure stable, which harmonic phonons can't show.", "The sums over the modes don't count as values, since they need every mode to be real. With every imaginary mode, which is 0.3% of all, taken as a real one of the same size, the sums over the zone give a mean frequency of 94 cm⁻¹, a zero-point energy of 17.4 meV per atom, and at 298 K an entropy of 49.7 and a heat capacity of 24.4 J/(K·mol of atoms). The lowest gap in the spectrum runs from 164 to 215 cm⁻¹."]}, "run_times": {"this_property": ["Our DFT code, r²SCAN+rVV10 single point (7 atoms, 128 k-points): 9 s on 4 vCPUs (AMD EPYC).", "Our DFT code, r²SCAN+rVV10 single point, 64 runs: from 6 s (7 atoms, 128 k-points) to 36 s (14 atoms, 64 k-points) on 16 vCPUs, summing to 16 min.", "Our DFT code, r²SCAN DFPT permittivity and Born charges with their ground state (7 atoms, 72 k-points, 486-point k-mesh for the density and further k-points of its own for the field's response): 38 s on 16 vCPUs (AMD EPYC).", "phonopy, phonon spectrum and thermal properties from given force constants (7 atoms): 3 s on 4 vCPUs (AMD EPYC).", "phonopy, phonon density of states from given force constants (7 atoms): 2 s on 4 vCPUs (AMD EPYC).", "phonopy, phonon dispersion from given force constants (7 atoms): 1 s on 4 vCPUs (AMD EPYC).", "Together these used 4.5 vCPU-hours."]}}